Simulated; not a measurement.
{"formula": "RhPd4Al5", "space_group": "P4/mmm", "property": "electric field gradients and quadrupole couplings", "method": {"name": "r²SCAN", "program": "our DFT code", "known_error": "In our tests on 74 crystals, 83 quadrupole couplings of various elements lay typically 10% from the measured ones, and within 25% four times in five, though small ones can be far off."}, "notes": ["The gradients are for atoms at rest. Vzz is the tensor's principal value of largest size. A coupling is the size of eQVzz/h, for the isotope's tabulated quadrupole moment Q (Stone, IAEA, INDC(NDS)-0833, 2021). A site's number counts its element's sites in the structure's order."], "caution": "Some of these results are doubtful; see the notes after them.", "structure": {"cell": {"a": 3.011, "c": 15.451}, "sites": [["Rh", "1a", 0, 0, 0], ["Pd", "2g", 0, 0, 0.1972], ["Pd", "2g", 0, 0, 0.3992], ["Al", "1d", 0.5, 0.5, 0.5], ["Al", "2h", 0.5, 0.5, 0.0964], ["Al", "2h", 0.5, 0.5, 0.2985]], "relaxed_in": "r²SCAN", "starting_structure": "a calculated one from the Alexandria database"}, "values": {"sites": {"Rh": {"Vzz_1e21_V_per_m2": null}, "Pd1": {"Vzz_1e21_V_per_m2": null}, "Pd2": {"Vzz_1e21_V_per_m2": 1.38, "asymmetry": 0.0, "isotope": "105Pd", "quadrupole_coupling_size_MHz": 22.1, "highest_NQR_line_MHz": 6.62}, "Al1": {"Vzz_1e21_V_per_m2": 0.02}, "Al2": {"Vzz_1e21_V_per_m2": -0.04, "asymmetry": 0.0, "Vzz_axis": "along c", "isotope": "27Al", "quadrupole_coupling_size_MHz": 0.157, "highest_NQR_line_MHz": 0.047}, "Al3": {"Vzz_1e21_V_per_m2": -0.12, "asymmetry": 0.0, "Vzz_axis": "along c", "isotope": "27Al", "quadrupole_coupling_size_MHz": 0.426, "highest_NQR_line_MHz": 0.128}}}, "ground_state": {"method": "r²SCAN", "program": "our DFT code", "energy_above_hull_meV_per_atom": 38, "magnetic_order": "none"}, "notes_on_the_results": {"notes": ["In 10²¹ V/m², Vzz comes out as −0.41 (asymmetry 0.00) at Rh and +0.29 (asymmetry 0.00) at Pd1. That isn't given as a value, since it changes much with the k-points.", "At Al1, a coarser mesh of k-points changes the gradient by 42%.", "At Al3, a coarser mesh of k-points changes the gradient by 7%.", "By Löwdin's projections, Al1's p orbital along the axis of Vzz holds 0.76 electrons, and the two across it 0.76 each on average; Al2's p orbital along the axis of Vzz holds 0.74 electrons, and the two across it 0.74 each on average; Al3's p orbital along the axis of Vzz holds 0.77 electrons, and the two across it 0.76 each on average. These counts move charge from anions to cations, so they compare only between sites with like neighbours, and to about 0.03 electron. In our tests an imbalance of under 0.2 electron followed the gradient poorly.", "The gradient at Pd2 is what is left of large parts that cancel. In our repeats of gradients over 0.3 × 10²¹ V/m² that passed our other checks, our DFT code's and VASP's sizes differed by over a quarter at 3 of 36 sites of Pd and 12 of 55 of Pt.", "At Pd2, a coarser mesh of k-points may change the gradient by up to a quarter, or by 0.04 × 10²¹ V/m² where it is small.", "At Al1 the asymmetry comes out as 0.00, with Vzz along c, and 27Al's coupling and highest NQR line as 0.079 and 0.024 MHz. Only Vzz is given as a value, and it shows only that the gradient is near zero, since in a metal so small a one may be mostly the k-mesh's noise."]}, "run_times": {"this_property": ["Our DFT code, r²SCAN single point with electric field gradients (10 atoms, 2,888 k-points): 12 s on 16 vCPUs (AMD EPYC).", "Our DFT code, r²SCAN single point with electric field gradients (10 atoms, 1,350 k-points): 24 s on 4 vCPUs (AMD EPYC).", "Our DFT code, r²SCAN single point (10 atoms, 676 k-points): 20 s on 4 vCPUs (AMD EPYC).", "Together these used 6.1 vCPU-minutes."]}}